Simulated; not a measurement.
{"formula": "Bi4V2O11", "space_group": "Cm", "property": "point defect", "of": {"defect": "O vacancy", "site": ["O", "2a", 0.9185, 0, 0.7546]}, "method": {"name": "DD-RSH-CAM supercell at one k-point, with the atoms held where r²SCAN left them after a search in PBEsol, and corrected for its size", "program": "VASP 6.6.1, with our DFT code for the band gap and the permittivities, and pydefect 0.10.1 for the correction", "known_error": "Seven anion vacancies' levels were 0.2 eV from measured ones on average."}, "notes": ["The remaining notes are on the crystal's structure and ground state.", "With spin–orbit coupling a gap in r²SCAN is usually too narrow, so it needn't be nearer the real one than the gap without."], "caution": "Some of these results are doubtful; see the notes after them.", "values": {"host_band_gap_eV": 4.43, "stable_charges": [2, 1, 0], "further_charges_may_be_stable": true, "transition_levels": [{"charges": "+2/+1", "above_valence_band_eV": 1.55, "below_conduction_band_eV": 2.88}, {"charges": "+1/0", "above_valence_band_eV": null, "below_conduction_band_eV": null}]}, "structure": {"cell": {"a": 5.68, "b": 15.153, "c": 5.63, "beta": 92.21}, "sites": [["Bi", "4b", 0, 0.1612, 0], ["Bi", "4b", 0.0706, 0.3238, 0.4774], ["V", "2a", 0.0725, 0, 0.5125], ["V", "2a", 0.502, 0, 0.9422], ["O", "2a", 0.2795, 0, 0.119], ["O", "2a", 0.3731, 0, 0.6435], ["O", "2a", 0.9185, 0, 0.7546], ["O", "4b", 0.132, 0.3988, -0.0022], ["O", "4b", 0.3007, 0.2471, 0.2246], ["O", "4b", 0.3202, 0.2501, 0.7071], ["O", "4b", 0.4914, 0.4023, 0.3817]], "relaxed_in": "r²SCAN", "starting_structure": "a calculated one from the Alexandria database"}, "ground_state": {"method": "r²SCAN", "program": "our DFT code", "energy_above_hull_meV_per_atom": 17, "magnetic_order": "none"}, "notes_on_the_results": {"notes": ["The perfect crystal gains by a distortion that a defect or a carrier set off in another calculation, so it is probably unstable at 0 K, and these numbers are for the undistorted form.", "Charges from +2 to 0 were calculated, in a supercell of 68 atoms whose images lie 9.9 Å apart. There, at one mean-value k-point, away from Γ, VASP relaxed seven defect structures with PBEsol, and then, with r²SCAN, the best at each charge that the defect held. A relaxation stops, often at its first step in the second functional, once it is predicted to gain under 4 meV more in the first or 8 meV in the second, and that gain is counted. One that runs out of steps may have up to 50 meV left. The size correction (after Kumagai and Oba) uses a static permittivity of 29 to 44 by axis. Of three sites it is on the one that is lowest at a charge of +2, by 0.21 and 1.11 eV in PBEsol. Its other charges were started only there, and on another site its levels may differ. Of the seven sites that O has, only three were calculated.", "VASP then ran DD-RSH-CAM on four of the defect's structures and on the perfect cell, with the atoms held. Those are the states that were stable in r²SCAN or might become so, and the hybrid hasn't tested any other charge. The valence-band top is the perfect cell's highest level, moved by r²SCAN's step from its k-point to the true top, and the gap of 4.4 eV is DD-RSH-CAM's by our DFT code. These values leave out spin–orbit coupling, which narrows the ground state's gap by 0.18 eV. DD-RSH-CAM's share of exact exchange falls from 100% at short range to 18% at long range, which is the inverse of the crystal's electronic permittivity, and is half way between at 0.4 Å. Where a band edge is made of d levels whose shell isn't full, DD-RSH-CAM's gap can be far too wide: by 1 to 3 eV in the monoxides from MnO to NiO (Liu et al., 2020, J. Phys.: Condens. Matter 32, 015502). In our tests it is 0.7 eV too wide in TiO₂, whose shell is empty, and in LiCoO₂, whose cobalt has no moment, it is 6.5 eV where HSE06 gives 4.2.", "As the Fermi level rises through the gap, the defect's charge goes from +2 to +1, then 0. (+2/+1) lies 1.55 eV above the valence-band top and 2.88 eV below the conduction-band bottom. (+1/0) isn't settled: at a charge of 0, a further electron may well be held like the one before it, but this method can't show by how much. It isn't known whether the defect can turn negative.", "Counting from the valence-band top, the study from r²SCAN's energies, in HSE06's gap of 3.7 eV, has (+2/+1) at 2.14 eV; (+1/0) not settled. That puts (+2/+1) 1.56 eV below HSE06's conduction-band bottom. That study's energy at a charge of +1 isn't plain r²SCAN's, whose self-interaction tends to spread a carrier. The trapped electron's energy is taken from its orbital, as calculated in the same structure without that carrier.", "At a charge of +2, its nearest V (at first 1.65 Å away) moves about 0.85 Å outwards. At a charge of +1, with one unpaired electron and 88% of the atoms' spin on one V, its nearest V (at first 1.65 Å away) moves about 0.85 Å outwards.", "At a charge of 0, DD-RSH-CAM leaves a force of 3.7 eV/Å, net of any in the perfect cell, on an atom of a localised state that misses being stable by 0.44 eV, so that state might gain up to some tenths of an eV by relaxing. With self-interaction taken out, the study in r²SCAN traps an electron 1.56 eV from the conduction-band bottom, at a charge of +1. Methods can differ by half an eV or more on such a carrier, even on one structure.", "These further numbers aren't settled. By DD-RSH-CAM's own states, at +2, +1 and 0, (+1/0) lies 0.43 eV inside the conduction band.", "The remaining notes are on the crystal's structure and ground state.", "The crystal's relaxation moved far from the starting structure.", "Such an estimate is often off by about 10 meV per atom. The estimate rests on a structure that a learned potential relaxed, and DFT didn't.", "Another structure of this formula, one from the Materials Project in space group P2_1/c, lies 11 meV per atom below the crystal.", "Without spin–orbit coupling, a wide gap in r²SCAN of an oxide of Bi is typically within about 10% of the measured edge of absorption."]}, "run_times": {"this_property": ["Our DFT code, r²SCAN DFPT permittivity and Born charges with their ground state (17 atoms, 75 k-points, further k-points of its own for the field's response): 24 s on 16 vCPUs (AMD EPYC).", "Our DFT code, RPA@r²SCAN dielectric matrix at one q-point with its ground state (17 atoms, 3 k-points, 1,010 empty bands, 150 eV screening cutoff): 28 s on 16 vCPUs (AMD EPYC).", "Our DFT code, DD-RSH-CAM single point (17 atoms, 36 k-points): 90 s on 16 vCPUs (AMD EPYC).", "Our DFT code, DD-RSH-CAM's screened stand-in single point with band energies (17 atoms, 36 k-points, bands at 4 k-points): 2.1 min on 16 vCPUs (AMD EPYC).", "Our DFT code, r²SCAN single point (17 atoms, 36 k-points): 12 s on 4 vCPUs (AMD EPYC).", "Our DFT code, HSE06 single point with band energies (17 atoms, 36 k-points, bands at 4 k-points): 94 s on 16 vCPUs (AMD EPYC).", "Our DFT code, r²SCAN single point with band energies (17 atoms, 90 k-points, bands at 4 k-points): 34 s on 4 vCPUs (AMD EPYC).", "Our DFT code, r²SCAN DFPT Γ-point phonons, permittivity and Born charges with their ground state (17 atoms, 75 k-points, further k-points of its own for the field's response): 86 s on 16 vCPUs (AMD EPYC).", "pydefect, finite-size charge corrections, 15 runs: 2 to 5 s each on 4 vCPUs, summing to 46 s.", "Its runs, timed or not, include those on the perfect crystal, and the semilocal search for the defect's structures."]}}